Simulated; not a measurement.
{"formula": "Co2IrNb4Se12", "space_group": "C2/m", "property": "plasma frequency and Fermi velocity", "method": {"name": "r²SCAN+rVV10", "program": "The DFT code and BoltzTraP2 26.3.1", "known_error": "In our tests on 28 metals, its plasma frequencies missed the measured ones by 13% in the median and were mostly too high, most of all in the magnets Fe and FeSn, at 1.7 and 2.6 times the measured."}, "notes": ["BoltzTraP2 interpolated the bands from 10921 irreducible k-points. The sums over the Fermi surface are at 300 K, without spin–orbit coupling. The plasma frequency is Drude's, unscreened. All electrons are taken to have one mean free path λ, which isn't calculated. Correlations that make electrons heavier are left out."], "caution": "Some of these results are doubtful; see the notes after them.", "structure": {"cell": {"a": 13.176, "b": 3.372, "c": 19.182, "beta": 109.7}, "sites": [["Co", "4i", 0.2279, 0, 0.282], ["Ir", "2a", 0, 0, 0], ["Nb", "4i", 0.2586, 0, 0.5954], ["Nb", "4i", 0.3819, 0, 0.855], ["Se", "4i", 0.0412, 0, 0.8858], ["Se", "4i", 0.1283, 0, 0.4513], ["Se", "4i", 0.1925, 0, 0.0707], ["Se", "4i", 0.19, 0, 0.766], ["Se", "4i", 0.3776, 0, 0.3911], ["Se", "4i", 0.4025, 0, 0.7225]], "relaxed_in": "r²SCAN+rVV10", "starting_structure": "a calculated one from the Open Quantum Materials Database"}, "values": {"plasma_frequency_eV": 1.58, "rms_fermi_velocity_1e5_m_per_s": 3.18, "resistivity_times_mean_free_path_1e-16_ohm_m2": 67.9, "lowest_plasma_frequency_eV": 0.4, "highest_plasma_frequency_eV": 2.66, "resistivity_times_mean_free_path_along_best_axis_1e-16_ohm_m2": 24.5, "resistivity_times_mean_free_path_along_worst_axis_1e-16_ohm_m2": 869}, "ground_state": {"method": "r²SCAN+rVV10", "program": "dft", "energy_above_hull_meV_per_atom": 42, "magnetic_order": "none"}, "notes_on_the_results": {"notes": ["The plasma frequency is 2.66 eV along b, 0.49 along a and 0.40 normal to the ab plane, with a root mean square of 1.58. On their own k-mesh, these sums have 0.20 states per eV and atom at the Fermi level.", "The resistivity times λ is 24.5 × 10⁻¹⁶ Ω m² along b, 445 along a and 869 normal to the ab plane, with a harmonic mean of 67.9.", "Its free electrons move almost only along one direction. Such a metal often opens a gap by a Peierls distortion, which needs a larger cell or less symmetry than the relaxation allows."]}, "run_times": {"this_property": ["r²SCAN+rVV10 single point with band energies, 26 runs (19 atoms, 144 k-points): from 16 s (bands at 62 k-points) to 5.1 min (bands at 910 k-points) on 16 vCPUs, summing to 42 min.", "BoltzTraP2, band interpolation and Boltzmann transport, 4 runs (19 atoms): from 3 s (6 bands, 62 irreducible k-points) to 10 s (7 bands, 1,202 irreducible k-points) on 4 vCPUs (AMD EPYC), summing to 21 s.", "BoltzTraP2, band interpolation and Boltzmann transport, 2 runs (19 atoms, 7 bands): 26 s (3,326 irreducible k-points) and 4.3 min (10,921 irreducible k-points) on 32 vCPUs.", "Together these used 14 vCPU-hours."]}}